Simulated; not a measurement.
{"formula": "BaY4S6", "space_group": "Cmcm", "property": "surface energy and work function", "of": {"face": "(0 0 1)", "termination": "half a plane of BaS, with S at 1.92 Å beneath it as cut"}, "method": {"name": "r²SCAN on a slab", "program": "dft", "known_error": "In our r²SCAN tests, work functions were 0.2 eV too low on average and up to 0.7 (37 faces of 16 crystals), and five elements' mean surface energies within 21% of measurement; compounds' are untested."}, "notes": ["The surface stress is rough: in our test on one face of a metal, it went from 0.8 to 1.9 N/m with the mesh and the thickness.", "The cut leaves half of one plane on each side, and a face that ends in a whole plane can have very different values.", "The cut breaks 11.6 Ba–S (3.17 to 3.67 Å) and 3.9 Y–S (2.65 Å) bonds per nm², for the two new faces together.", "The slab is bare and stoichiometric. A learned potential (PET-OMat) chose its cut and starting positions, from which r²SCAN relaxed it. A reconstruction may have been missed, and no other thickness was tried."], "values": {"surface_energy_J_per_m2": 0.69, "work_function_eV": 2.96, "tensile_surface_stress_averaged_over_directions_N_per_m": -0.1, "outer_atoms_move_out_from_slab_middle_A": {"Ba": -0.28, "S": 0.09}}, "structure": {"cell": {"a": 3.987, "b": 13.022, "c": 20.404}, "sites": [["Ba", "4c", 0, 0.159, 0.25], ["Y", "8f", 0, 0.0952, 0.627], ["Y", "8f", 0, 0.3627, 0.5398], ["S", "4a", 0, 0, 0], ["S", "4c", 0, 0.8385, 0.25], ["S", "8f", 0, 0.2696, 0.0848], ["S", "8f", 0, 0.4602, 0.656]], "relaxed_in": "r²SCAN", "starting_structure": "a calculated one from the Alexandria database", "slab": {"atoms": 44, "thickness_A": 20.4, "surface_cell": {"a": 3.99, "b": 13.02, "gamma": 90.0}}}, "ground_state": {"method": "r²SCAN", "program": "dft", "energy_above_hull_meV_per_atom": 25, "magnetic_order": "none"}, "notes_on_the_results": {"notes": ["Another cut of this face gives 0.67 J/m², as the mean of its two sides."]}, "run_times": {"this_property": ["The learned potential PET-OMat, first guess at the structure, which DFT may not use (22 atoms): 12 s on 4 vCPUs (AMD EPYC).", "The learned potential PET-OMat, screening and relaxations of candidate slabs, 4 runs: from 13 s (at most 112 atoms) to 5.5 min (at most 112 atoms, 14 faces) on 16 vCPUs (AMD EPYC), summing to 7.7 min.", "r²SCAN relaxation in a fixed cell, 4 runs (cell with vacuum): from 68 s (22 atoms, 60 k-points, 4 steps) to 5.0 min (132 atoms, 6 k-points, 6 steps) on 16 vCPUs, summing to 9.8 min.", "r²SCAN single point, 8 runs: from 58 s (22 atoms, 112 k-points, cell with vacuum) to 2.7 min (22 atoms, 495 k-points) on 16 vCPUs (Intel Xeon), summing to 15 min.", "Together these used 8.8 vCPU-hours.", "These runs were for 4 cuts of its faces together."]}}